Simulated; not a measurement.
{"formula": "Tl2BaThSe4", "space_group": "P2/m", "property": "band gap", "method": {"name": "HSE06, without phonons or spin–orbit coupling, but for the values that name the coupling", "program": "dft", "known_error": "In our tests on 150 semiconductors to which it gave 1 to 4 eV, HSE06 missed the measured gap by 0.3 eV on average, and was up to about 1 eV too narrow in ionic ones."}, "notes": ["The change that spin–orbit coupling makes to the gap is from HSE06 made self-consistent with it.", "In our tests on 16 gaps under 4 eV, HSE06 with the coupling was 0.2 eV narrower than measured on average, and it can be 1 eV narrower in an ionic crystal.", "Coordinates of k are in the reciprocal axes of the conventional cell."], "values": {"band_gap_eV": 1.83, "gap_type": "direct", "valence_top_at": "zone-boundary point k = (0, 0, 0.5)", "conduction_bottom_at": "zone-boundary point k = (0, 0, 0.5)", "least_direct_gap_eV": 1.83, "band_gap_with_spin_orbit_eV": 1.69, "gap_type_with_spin_orbit": "indirect", "least_direct_gap_with_spin_orbit_eV": 1.72}, "structure": {"cell": {"a": 7.858, "b": 4.441, "c": 7.979, "beta": 108.6}, "sites": [["Tl", "1a", 0, 0, 0], ["Tl", "1e", 0.5, 0.5, 0], ["Ba", "1f", 0, 0.5, 0.5], ["Th", "1g", 0.5, 0, 0.5], ["Se", "2m", 0.2731, 0, 0.7202], ["Se", "2n", 0.2857, 0.5, 0.2853]], "relaxed_in": "r²SCAN+rVV10", "starting_structure": "a calculated one from the Alexandria database"}, "ground_state": {"method": "r²SCAN+rVV10", "program": "dft", "energy_above_hull_meV_per_atom": 53, "band_gap_eV": 1.58, "band_gap_with_spin_orbit_eV": 1.36, "magnetic_order": "none"}, "run_times": {"this_property": ["HSE06 single point with band energies, 2 runs (8 atoms): 22 s (45 k-points, bands at 9 k-points) and 23 s (18 k-points, bands at 2 k-points) on 16 vCPUs (Intel Xeon).", "HSE06+SOC single point with band energies (8 atoms, 18 k-points, bands at 2 k-points): 1.8 min on 16 vCPUs (Intel Xeon).", "Together these used 41 vCPU-minutes."]}}